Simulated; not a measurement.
{"formula": "Rb2KSnF8", "space_group": "P2/m", "property": "effective masses", "method": {"name": "r²SCAN without spin–orbit coupling or phonons, as the bare bands' conductivity masses, averaged over each edge's carriers at 300 K", "program": "The DFT code and BoltzTraP2 26.3.1"}, "notes": ["A carrier's mass is the harmonic mean over directions.", "The distance to the next band is the least at one k-point, among the states within 0.1 eV of the edge.", "A density-of-states mass is that of one band with both spins which would hold as many carriers.", "The moments are held in their order, which a real crystal may have lost at 300 K. Another order, even of nearly the same energy, can halve or double a heavy mass.", "Values are capped at 50 mₑ. A heavier mass is only rough, and the interpolation's noise can make it far too light.", "Coordinates of k are in the reciprocal axes of the conventional cell.", "The remaining notes are on the crystal's structure and ground state.", "Where the moments lie on non-metals, the gap in r²SCAN can be far narrower than a hybrid functional's.", "r²SCAN can choose the wrong magnetic order, or give one to a crystal that really has none."], "caution": "Some of these results are doubtful; see the notes after them.", "structure": {"cell": {"a": 5.129, "b": 7.944, "c": 5.741, "beta": 94.71}, "sites": [["Rb", "2i", 0, 0.2633, 0], ["K", "1g", 0.5, 0, 0.5], ["Sn", "1h", 0.5, 0.5, 0.5], ["F", "2m", -0.0019, 0, 0.3293], ["F", "2n", 0.1563, 0.5, 0.3218], ["F", "4o", 0.4056, 0.3159, 0.7123]], "relaxed_in": "r²SCAN", "starting_structure": "a calculated one from the Alexandria database"}, "values": {"electron_mass_mₑ": 11, "electron_masses_by_direction_mₑ": {"along c": 3.7, "along b": "over 50", "normal to the bc plane": "over 50"}, "electron_density_of_states_mass_mₑ": 8.7, "effective_density_of_conduction_states_at_300_K_per_cm3": 6.5e+20, "conduction_bottom_at": "zone-boundary point k = (0, 0, 0.5)", "distance_to_the_next_conduction_band_of_its_spin_eV": 4.27, "distance_to_the_conduction_bottom_of_the_other_spin_eV": 4.05, "hole_mass_mₑ": 23, "hole_masses_by_direction_mₑ": {"at 6° from a": 9.8, "at 6° from the normal to the ab plane": "over 50", "along b": "over 50"}, "hole_density_of_states_mass_mₑ": 14, "effective_density_of_valence_states_at_300_K_per_cm3": 1.4e+21, "valence_top_at": "zone-boundary point k = (0.5, 0.5, 0)", "distance_to_the_next_valence_band_of_its_spin_eV": 0.0, "distance_to_the_valence_top_of_the_other_spin_eV": 0.02}, "ground_state": {"method": "r²SCAN", "program": "dft", "energy_above_hull_meV_per_atom": 59, "magnetic_order": "ferromagnetic", "kind_of_order_is_decided_in_this_method": false}, "notes_on_the_results": {"notes": ["Electrons, whose edge lies at the zone-boundary point k = (0, 0, 0.5): 3.72 mₑ along c, 140 along b and 540 normal to the bc plane, with a harmonic mean of 10.8. Their density-of-states mass, that of one band with both spins which would hold as many carriers as all their valleys do, is 8.73 mₑ. At the edge's own wavevector, the next band of its spin lies 5.01 eV higher. Among the states within 0.1 eV of the edge, that vertical distance falls to about 4.27 eV. The other spin's edge lies about 4.05 eV higher.", "Holes, whose edge lies at the zone-boundary point k = (0.5, 0.5, 0): 9.84 mₑ at 6° from a, 73 at 6° from the normal to the ab plane and 75 along b, with a harmonic mean of 23.3. Their density-of-states mass, that of one band with both spins which would hold as many carriers as all their valleys do, is 14.3 mₑ. At the edge's own wavevector, the next band of its spin lies 0.14 eV lower. Among the states within 0.1 eV of the edge, that vertical distance falls to zero. The other spin's edge lies about 0.02 eV lower.", "The gap of these bands, 2.22 eV, is well under HSE06's, 4.10, so their edges may be other states than the real ones, or have other shapes.", "The remaining notes are on the crystal's structure and ground state.", "The magnetic order is undecided, since the lowest states are too close to rank with confidence.", "The gap depends on the order: in r²SCAN and on the same k-points, another state, with opposed spins and no net moment, has a gap that is 0.09 eV wider."], "on_the_method": {"known_error": "We have no test on magnets or on bands as narrow as its electrons' and holes', whose masses depend strongly on the functional, and whose real carriers often hop as small polarons."}}, "run_times": {"this_property": ["r²SCAN single point with band energies, 5 runs (12 atoms, 180 k-points, spin-polarised): from 22 s (bands at 38 k-points) to 54 s (bands at 320 k-points) on 16 vCPUs (Intel Xeon), summing to 2.6 min.", "BoltzTraP2, band interpolation and Boltzmann transport (12 atoms, 13 bands, 362 irreducible k-points): 7 s on 4 vCPUs (AMD EPYC).", "Together these used 42 vCPU-minutes."]}}